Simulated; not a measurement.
{"formula": "NaBaP3O6N3H3", "space_group": "C2/m", "property": "phonon spectrum", "method": {"name": "harmonic phonons by finite displacements in r²SCAN", "program": "The DFT code for the forces and phonopy 4.13 for the interpolation, with our own scripts for the force constants and sums", "known_error": "In our tests of r²SCAN on insulators without moments, the highest optical frequency at Γ, without any longitudinal shift, was typically 1.3% from the measured one (91 crystals) and the entropy at 298 K 1.2% (62), with nine in ten within about 6 and 4%, but one soft polar mode was 30% too low."}, "notes": ["The force constants are from frozen waves at 6 distinct wavevectors, on a superlattice that is at least 14 Å across.", "The LO–TO splitting is from Born charges and ε∞ found by perturbation theory with r²SCAN.", "The optical frequencies at Γ are without the shift of the longitudinal modes.", "The sums over the modes are given whether or not the crystal survives to each temperature, and leave out anharmonicity and thermal expansion.", "An instability between the calculated wavevectors could be missed, as could a weak one to a uniform strain.", "The Debye temperature is that of a Debye spectrum with the same mean frequency, and can lie far from the usual one, which rests on the sound waves.", "The dispersion's lines are in the reciprocal axes of the conventional cell, and run from Γ up to the wave that doubles the primitive cell. A point with * is interpolated, which is least sure for the lowest branches, and can make a real mode imaginary. At ζ = 0 the longitudinal modes have their shift for that direction. Only the lowest and the highest modes are listed, and … stands for the rest.", "Wavevectors q are in the reciprocal axes of the conventional cell.", "The remaining notes are on the crystal's structure and ground state.", "The gap in r²SCAN is typically 20 to 30% too narrow, by our tests."], "values": {"has_imaginary_modes": false, "highest_frequency_cm-1": 3453, "optical_frequencies_at_gamma_cm-1": [40, 76, 84, 86, 92, 107, 108, 109, 112, 114, 124, 125, 126, 132, 138, 148, 153, 163, 169, 186, 188, 207, 208, 216, 217, 247, 255, 262, 280, 282, 285, 291, 291, 304, 309, 310, 325, 331, 344, 351, 358, 362, 362, 399, 405, 465, 470, 471, 491, 498, 505, 507, 509, 539, 543, 548, 550, 554, 568, 606, 615, 753, 760, 807, 818, 832, 833, 849, 852, 854, 861, 920, 934, 943, 952, 1044, 1046, 1046, 1053, 1095, 1119, 1167, 1181, 1182, 1203, 1209, 1212, 1261, 1292, 1309, 1329, 1354, 1359, 3296, 3298, 3427, 3431, 3431, 3438], "highest_longitudinal_frequency_at_gamma_cm-1": 3453, "frequencies_at_zone_boundary_cm-1": {"q = (0, 0, 1/2)": [38, 50, 62, 63, 66, 72, 85, 86, 92, 113, 115, 120, 121, 123, 127, 130, 135, 140, 150, 156, 169, 176, 189, 196, 198, 200, 202, 215, 238, 263, 272, 273, 277, 291, 292, 292, 302, 314, 314, 319, 345, 346, 348, 357, 365, 369, 398, 407, 464, 470, 474, 489, 497, 501, 503, 524, 540, 543, 547, 550, 562, 571, 609, 614, 757, 759, 813, 822, 831, 834, 849, 853, 855, 863, 927, 928, 952, 964, 1043, 1046, 1046, 1062, 1107, 1119, 1174, 1181, 1187, 1196, 1209, 1216, 1262, 1292, 1326, 1327, 1351, 1364, 3296, 3299, 3427, 3430, 3431, 3445], "q = (1, 0, 0)": [42, 58, 67, 68, 76, 80, 87, 88, 91, 95, 105, 106, 111, 112, 119, 132, 133, 138, 154, 156, 159, 161, 183, 188, 189, 202, 204, 216, 241, 248, 262, 282, 290, 290, 296, 302, 304, 315, 320, 321, 332, 351, 359, 360, 368, 372, 373, 452, 459, 471, 474, 492, 495, 505, 514, 516, 538, 540, 545, 562, 568, 573, 611, 613, 753, 762, 812, 813, 817, 847, 850, 853, 854, 861, 917, 946, 949, 955, 1040, 1045, 1059, 1061, 1096, 1110, 1164, 1182, 1183, 1183, 1211, 1261, 1280, 1292, 1311, 1324, 1350, 1356, 3297, 3302, 3428, 3429, 3432, 3445], "q = (1/2, 1/2, 1/2)": [49, 64, 67, 70, 78, 82, 90, 91, 96, 99, 107, 112, 118, 120, 125, 129, 130, 133, 149, 161, 163, 170, 178, 180, 196, 196, 219, 223, 246, 249, 267, 270, 285, 285, 296, 298, 305, 306, 316, 321, 343, 347, 353, 357, 367, 367, 405, 410, 467, 468, 479, 487, 493, 502, 518, 519, 534, 536, 550, 559, 568, 572, 608, 613, 753, 761, 814, 814, 830, 842, 850, 854, 854, 863, 924, 931, 955, 967, 1042, 1044, 1054, 1060, 1103, 1115, 1168, 1177, 1186, 1198, 1216, 1229, 1264, 1295, 1319, 1320, 1353, 1363, 3297, 3300, 3428, 3430, 3432, 3440], "q = (1, 0, 1/2)": [50, 65, 71, 75, 76, 87, 88, 89, 89, 100, 102, 105, 117, 119, 121, 125, 125, 130, 144, 155, 161, 162, 166, 179, 207, 211, 214, 222, 244, 244, 260, 280, 282, 296, 298, 298, 310, 313, 314, 314, 342, 343, 357, 363, 363, 373, 378, 443, 459, 474, 474, 479, 501, 507, 511, 526, 534, 540, 544, 557, 571, 571, 608, 612, 751, 764, 815, 817, 818, 846, 851, 853, 854, 863, 927, 938, 951, 958, 1043, 1045, 1050, 1061, 1100, 1110, 1176, 1176, 1182, 1184, 1235, 1246, 1262, 1292, 1319, 1325, 1349, 1357, 3298, 3302, 3427, 3431, 3432, 3440], "q = (1/2, 1/2, 0)": [54, 62, 65, 68, 77, 80, 85, 92, 101, 106, 108, 109, 115, 119, 122, 124, 127, 132, 157, 159, 160, 166, 175, 175, 198, 215, 219, 223, 240, 259, 268, 272, 283, 286, 294, 301, 305, 306, 316, 323, 341, 341, 353, 361, 363, 365, 405, 409, 467, 467, 484, 486, 501, 506, 511, 518, 534, 534, 551, 561, 564, 565, 608, 614, 753, 761, 810, 814, 829, 840, 850, 853, 854, 861, 933, 938, 947, 949, 1045, 1048, 1048, 1056, 1102, 1114, 1173, 1176, 1186, 1191, 1225, 1248, 1262, 1296, 1309, 1324, 1359, 1359, 3296, 3304, 3428, 3430, 3432, 3445]}, "dispersion_cm-1": {"(ζ, 0, 0)": {"ζ = 0": [0, 0, 0, 40, 76, 84, 87, 92, 108, 109, 111, 112, 114, 124, 126, 132, 138, "…", 3308, 3427, 3431, 3431, 3452], "ζ = 1/2*": [34, 46, 53, 75, 78, 80, 86, 93, 97, 104, 108, 112, 113, 118, 123, "…", 3306, 3427, 3430, 3432, 3449], "ζ = 1": [42, 58, 67, 68, 77, 80, 87, 88, 91, 95, 105, 106, 111, 112, 119, "…", 3302, 3428, 3429, 3432, 3445]}, "(0, ζ, 0)": {"ζ = 0": [0, 0, 0, 40, 76, 84, 86, 92, 107, 108, 109, 114, 114, 125, 126, 126, 138, 148, "…", 3298, 3430, 3431, 3431, 3438], "ζ = 1/2*": [30, 41, 59, 74, 78, 84, 91, 92, 99, 103, 106, 109, 113, 116, 117, "…", 3300, 3428, 3430, 3432, 3441], "ζ = 1": [42, 58, 67, 68, 77, 80, 87, 88, 91, 95, 105, 106, 111, 112, 119, "…", 3302, 3428, 3429, 3432, 3445]}, "(0, 0, ζ)": {"ζ = 0": [0, 0, 0, 40, 76, 84, 86, 92, 108, 109, 111, 114, 116, 124, 126, 132, 134, "…", 3298, 3427, 3431, 3431, 3445], "ζ = 1/4*": [31, 36, 42, 57, 72, 79, 83, 88, 102, 108, 114, 116, 118, 125, 128, "…", 3299, 3427, 3430, 3431, 3445], "ζ = 1/2": [38, 50, 62, 63, 66, 72, 85, 86, 92, 113, 115, 120, 121, 123, 127, "…", 3299, 3427, 3430, 3431, 3445]}}, "density_of_states": {"bin_width_cm-1": 200, "percent_of_modes": [24, 22, 15, 4, 12, 10, 8, 0, 0, 0, 0, 0, 0, 0, 0, 0, 2, 4]}, "mean_frequency_cm-1": 709, "mean_frequency_by_element_cm-1": {"Na": 168, "Ba": 100, "P": 613, "O": 484, "N": 681, "H": 1664}, "debye_temperature_of_the_mean_frequency_K": 1360, "widest_gap_cm-1": 1929, "branch_groups": [{"branches": 28, "range_cm-1": [0, 228], "kinetic_energy_percent": {"O": 36, "Ba": 21, "Na": 18, "P": 15}}, {"branches": 12, "range_cm-1": [237, 325], "kinetic_energy_percent": {"O": 62, "N": 19}}, {"branches": 8, "range_cm-1": [331, 452], "kinetic_energy_percent": {"O": 54, "H": 17, "P": 18}}, {"branches": 14, "range_cm-1": [459, 575], "kinetic_energy_percent": {"O": 37, "P": 25, "N": 22, "H": 16}}, {"branches": 2, "range_cm-1": [606, 616], "kinetic_energy_percent": {"P": 41, "O": 32, "N": 19}}, {"branches": 2, "range_cm-1": [751, 767], "kinetic_energy_percent": {"N": 61, "H": 23}}, {"branches": 8, "range_cm-1": [807, 863], "kinetic_energy_percent": {"N": 47, "H": 23, "P": 21}}, {"branches": 4, "range_cm-1": [917, 973], "kinetic_energy_percent": {"N": 61, "P": 22, "H": 16}}, {"branches": 4, "range_cm-1": [1040, 1069], "kinetic_energy_percent": {"O": 73, "P": 25}}, {"branches": 2, "range_cm-1": [1095, 1119], "kinetic_energy_percent": {"O": 67, "P": 30}}, {"branches": 7, "range_cm-1": [1164, 1281], "kinetic_energy_percent": {"O": 45, "P": 34, "H": 18}}, {"branches": 1, "range_cm-1": [1291, 1296], "kinetic_energy_percent": {"H": 80, "N": 15}}, {"branches": 2, "range_cm-1": [1308, 1329], "kinetic_energy_percent": {"H": 68, "N": 16, "P": 12}}, {"branches": 2, "range_cm-1": [1349, 1366], "kinetic_energy_percent": {"H": 78, "N": 11}}, {"branches": 2, "range_cm-1": [3295, 3310], "kinetic_energy_percent": {"H": 93}}, {"branches": 4, "range_cm-1": [3427, 3453], "kinetic_energy_percent": {"H": 93}}], "zero_point_energy_meV_per_atom": 131.8, "vibrational_free_energy_meV_per_atom": {"50 K": 132, "100 K": 130, "200 K": 122, "298 K": 109, "600 K": 39, "1000 K": -99}, "vibrational_entropy_J_per_K_mol_atoms": {"50 K": 1.5, "100 K": 4.6, "200 K": 10.6, "298 K": 15.7, "600 K": 27.7, "1000 K": 38.4}, "isochoric_heat_capacity_J_per_K_mol_atoms": {"50 K": 2.9, "100 K": 6.4, "200 K": 11.2, "298 K": 14.4, "600 K": 19.6, "1000 K": 22.1}, "isochoric_specific_heat_at_298_K_J_per_g_K": 0.622, "mean_on_site_force_constant_N_per_m": {"Na": 46, "Ba": 99, "P": 973, "O": 349, "N": 611, "H": 250}, "rms_displacement_along_one_axis_at_298_K_Å": {"Na": 0.152, "Ba": 0.093, "P": 0.093, "O": 0.12, "N": 0.104, "H": 0.177}, "rms_displacement_along_one_axis_at_0_K_Å": {"Na": 0.074, "Ba": 0.038, "P": 0.045, "O": 0.064, "N": 0.058, "H": 0.139}, "rms_displacement_by_axis_at_298_K_Å": {"Na": {"a": 0.195, "b": 0.105, "c": 0.186}, "Ba": {"a": 0.095, "b": 0.093, "c": 0.09}, "P": {"a": 0.092, "b": 0.097, "c": 0.091}, "O": {"a": 0.117, "b": 0.126, "c": 0.121}, "N": {"a": 0.11, "b": 0.105, "c": 0.098}, "H": {"a": 0.195, "b": 0.181, "c": 0.169}}}, "structure": {"cell": {"a": 10.831, "b": 10.33, "c": 7.923, "beta": 115.48}, "sites": [["Na", "4g", 0, 0.1787, 0], ["Ba", "4i", 0.4311, 0, 0.1933], ["P", "4i", 0.1994, 0, 0.4152], ["P", "8j", 0.2061, 0.1427, 0.7409], ["O", "4i", 0.1084, 0, 0.208], ["O", "4i", 0.3512, 0, 0.4741], ["O", "8j", 0.1176, 0.2436, 0.7701], ["O", "8j", 0.1403, 0.3492, 0.1584], ["N", "4i", 0.166, 0, 0.8108], ["N", "8j", 0.1595, 0.1284, 0.5111], ["H", "4i", 0.0669, 0, 0.7951], ["H", "8j", 0.0787, 0.1831, 0.4251]], "relaxed_in": "r²SCAN", "starting_structure": "a measured one from the Crystallography Open Database"}, "ground_state": {"method": "r²SCAN", "program": "dft", "energy_above_hull_meV_per_atom": 0, "magnetic_order": "none"}, "notes_on_the_results": {"notes": ["The zone's boundary is listed only where a wave doubles the cell. The softest mode there has 46% of its kinetic energy on O, 22% on P and 20% on Ba. O moves furthest."]}, "run_times": {"this_property": ["r²SCAN single point, 248 runs: from 12 s (34 atoms, 4×4×4 k-mesh) to 44 s (68 atoms, 32 k-points) on 16 vCPUs (AMD EPYC), summing to 1.8 h.", "r²SCAN DFPT permittivity and Born charges with their ground state (34 atoms, 3×3×3 k-mesh, further k-points of its own for the field's response): 24 s on 16 vCPUs (AMD EPYC).", "phonopy, phonon spectrum and thermal properties from given force constants (34 atoms): 11 s on 4 vCPUs (AMD EPYC).", "phonopy, phonon density of states from given force constants (34 atoms): 5 s on 4 vCPUs (AMD EPYC).", "phonopy, phonon dispersion from given force constants (34 atoms): 2 s on 4 vCPUs (AMD EPYC).", "Together these used 30 vCPU-hours."]}}